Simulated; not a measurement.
{"formula": "MgPdZn6", "space_group": "C2/m", "property": "optical response and colour of a metal", "method": {"name": "r²SCAN", "program": "dft", "known_error": "In our tests on 21 metals, its reflectance near 633 nm missed the measured one by 4 percentage points in the median, but by 19 to 28 in copper, TiN and AuAl₂, and in an earlier test by 38 in VN."}, "notes": ["The spectrum is that of independent particles, without local fields or spin–orbit coupling. The free electrons' damping isn't calculated, but taken as 0.1 eV. The transitions between bands are smeared by 0.1 eV, and their lifetimes, which would smooth peaks and dips, are left out.", "A reflectance is a flat surface's at normal incidence, and the colour is that of its mirror reflection in daylight. They and ε are means over polarisations. The film is free-standing and has that mean ε, and the sunlight is AM1.5G. The sphere is far smaller than the wavelength, and a value for a range is a mean over photon energy.", "The lowest plasmon is taken as the first energy at which ε₁ rises through zero with an ε₂ under 2, or under 5 if that zero is sharp. The strongest peak of energy loss can lie far higher. Over 8 eV ε₁ often grazes zero, so the plasmon can be many eV wide, and another zero could have counted. Its energy hasn't been tested against measurement."], "values": {"unscreened_plasma_energy_of_free_electrons_eV": 6.8, "least_unscreened_plasma_energy_over_polarisations_eV": 5.64, "polarisation_of_plasmon_and_onset": "in the direction in which the crystal conducts best", "lowest_plasmon_eV": 12.85, "interband_onset_eV": null, "reflectance_percent": {"450 nm": 73, "550 nm": 72, "633 nm": 70, "650 nm": 70}, "permittivity_at_633_nm": {"ε1": -14, "ε2": 29}, "interband_ε2": {"0.5 eV": 64, "0.75 eV": 52, "1 eV": 50, "1.25 eV": 33, "1.5 eV": 27, "2 eV": 28, "3 eV": 12, "5 eV": 4.0}, "plasmonic_quality_−ε1/ε2_at_633_nm": 0.48, "colour_CIELAB": {"L*": 88, "a*": -1, "b*": -1, "C*": 1}, "sunlight_absorbed_by_an_opaque_piece_percent": 26, "daylight_through_a_10_nm_film_percent": 15, "width_of_hyperbolic_range_eV": 0.0, "absorption_of_a_small_sphere_in_water_um2_per_um3": {"400 to 700 nm": 10, "700 to 1350 nm": 3.3}, "mean_interband_ε2_from_800_to_2500_nm": 44}, "structure": {"cell": {"a": 5.105, "b": 8.671, "c": 5.588, "beta": 99.39}, "sites": [["Mg", "2a", 0, 0, 0], ["Pd", "2c", 0, 0, 0.5], ["Zn", "4i", 0.4944, 0, 0.7379], ["Zn", "8j", 0.2447, 0.249, 0.7376]], "relaxed_in": "r²SCAN", "starting_structure": "a calculated one from the Alexandria database"}, "ground_state": {"method": "r²SCAN", "program": "dft", "energy_above_hull_meV_per_atom": 108, "magnetic_order": "none"}, "notes_on_the_results": {"notes": ["The free electrons' plasma energy is 6.80 eV (7.7 at 27° from c, 6.9 along b and 5.6 at 37° from a). The plasmon is given for light polarised in the direction in which the crystal conducts best. With the transitions between bands, the lowest plasmon lies at 12.85 eV, where that polarisation's ε₁ rises through zero and ε₂, with the free electrons' part, is 0.77.", "For light polarised in the direction in which the crystal conducts best, the ε₂ of the transitions between bands is already over 1 at 0.3 eV, the lowest energy that is looked at, so no onset is given. A clear window, in which it stays under 1 just above the plasmon, is looked for only where the plasmon lies under 5 eV.", "At 633 nm, depending on the polarisation, the reflectance runs from 67 to 73%, a contrast of 6 points.", "The absorption of a small sphere of it in water has no strong, clear peak between 0.5 and 5 eV, but rises to 115 μm² per μm³ by 5 eV. The sphere's plasmon needs ε₁ near −3.5 and a small ε₂."]}, "run_times": {"this_property": ["r²SCAN single point with independent-particle optics (8 atoms, 504 k-points, 252-point k-mesh for the optics, 95 bands, k·p interpolation between the k-points): 2.8 min on 4 vCPUs (Intel Xeon)."]}}